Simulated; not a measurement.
{"formula": "YPd4Au", "space_group": "F-43m", "property": "Mössbauer parameters", "of": {"nucleus": "197Au"}, "method": {"name": "r²SCAN", "program": "dft", "known_error": "In our tests on ten salts, and no alloy, its splittings missed the measured ones by 0.4 mm/s on average, and by as much where they were small."}, "notes": ["The parameters are for atoms at rest. They are calculated with harder PAW data than usual. Velocities are for the γ ray of 77.3 keV.", "The values leave out spin–orbit coupling."], "structure": {"cell": {"a": 7.468}, "sites": [["Y", "4a", 0, 0, 0], ["Pd", "16e", 0.6246, 0.6246, 0.6246], ["Au", "4c", 0.25, 0.25, 0.25]], "relaxed_in": "r²SCAN", "starting_structure": "a calculated one from the Alexandria database"}, "values": {"sites": {"Au": {"isomer_shift_mm_per_s": null, "quadrupole_splitting_mm_per_s": 0}}}, "ground_state": {"method": "r²SCAN", "program": "dft", "energy_above_hull_meV_per_atom": 24, "magnetic_order": "none"}, "notes_on_the_results": {"notes": ["At Au the isomer shift comes out as +1.94 mm/s.", "By Löwdin's projections, Au's d orbitals hold 9.73 electrons. These counts move charge from anions to cations, so they compare only between sites with like neighbours, and to about 0.03 electron.", "The isomer shift is against a source in Pt, from the density at the nucleus by a straight line that is fitted to the measured shifts of 12 sites. It misses those by nearly a fifth of their range, so the shift isn't given as a value."]}, "run_times": {"this_property": ["r²SCAN single point with electric field gradients, 2 runs (6 atoms, 800 eV cutoff): 26 s (12×12×12 k-mesh) and 43 s (16×16×16 k-mesh) on 4 vCPUs (AMD EPYC).", "r²SCAN single point (6 atoms, 1,024 k-points): 13 s on 4 vCPUs (AMD EPYC).", "Together these used 5.5 vCPU-minutes."]}}